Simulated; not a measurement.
{"material": "amorphous SiO₂/largely crystalline HfO₂ with an oxide layer of 75% Ge and 25% Y", "family": "dipole layers between amorphous silica and largely crystalline hafnia", "design": {"dopant": "Ge", "codopant": "Y", "share": 25}, "added_cations_1e14_per_cm2": {"Ge": 5.44, "Y": 1.81}, "method": "Learned potentials made this structure. NEP89 quenched the two films, and PET-MAD relaxed them, and then, with every mass set to 25 u, melted the middle of the stack at 5000 K, held it at 3200 K for 4.5 ps, cooled it to 1400 K in 9 ps and then to 100 K, and relaxed it. r²SCAN at 500 eV (PAW, Γ point, dipole correction) then relaxed it for up to 12 steps, towards 0.12 eV/Å. Atoms tagged 0 stayed where the potentials put them, and those tagged 2 moved as one body. The undoped stacks' and crystalline oxides' values were calculated beforehand in the DFT code, with the same PAW files. A threshold shift is the vacuum step of a blank, which is the same stack with a layer of HfO₂, less this stack's.", "check_against_measurements": "This method missed its check: for six elements, differences between mean shifts were 0.32 V off, where 0.25 was allowed and predicting no change gives 0.44. That supports a large change's direction, and not its size. The other quantities are unchecked. No measured shift was compared for Ge. Measured with Y alone, in other stacks: −0.14 V for 0.1 nm of its oxide, and −0.22 V for 0.7 nm (Zheng et al., IEEE Transactions on Electron Devices, 2022).", "limits": "There is no silicon channel, gate metal or fixed charge, and the layer was put at the interface by hand. The potentials have no explicit long-range electrostatics. PET-MAD's energies favour large dipoles more than r²SCAN's do, so it probably exaggerates differences between layers. The slab's free faces can set its gap. The melt's height is fixed by an assumed volume for each oxide, which the added thickness mostly repeats.", "note": "This is one small glass. Its step scatters from glass to glass by 0.6 to 1.2 V, depending on the layer, so only the mean of many is a prediction. A state's shares are as the DFT code divides it among the atoms, and another division would give other shares.", "zero_of_the_shifts": "The blank only adds HfO₂ to HfO₂, which should shift nothing, yet its vacuum step lies 0.26 ± 0.05 V from that of the stack with no layer, for an unknown cause. So the zero of these shifts is unsure by about that much, and those from the blank were mostly more negative than the measured ones. This layer's mean shift is negative from the blank and positive from the stack with no layer, so the calculation doesn't show which way it moves a threshold.", "threshold_shift_of_all_cells_V": {"mean": -0.084, "standard_error": 0.071, "cells": 126, "mean_from_the_stack_with_no_layer": 0.177}, "r2SCAN": {"vacuum_step_hafnia_less_silica_eV": -1.17, "slab_gap_eV": 4.029, "highest_filled_state_shares": {"O": 0.95, "Si": 0.0, "Hf": 0.05, "Ge": 0.0, "Y": 0.0}, "lowest_empty_state_shares": {"O": 0.56, "Si": 0.03, "Hf": 0.23, "Ge": 0.15, "Y": 0.02}, "threshold_shift_V": -0.505, "largest_force_left_eV_per_angstrom": 0.131, "dopants": {"Ge": {"effective_coordination_number": 4.12, "oxygen_bond_angstrom": 1.771, "share_of_its_oxygens_on_Si": 0.5, "share_of_its_oxygens_on_Hf": 0.32}, "Y": {"effective_coordination_number": 5.48, "oxygen_bond_angstrom": 2.28, "share_of_its_oxygens_on_Si": 0.25, "share_of_its_oxygens_on_Hf": 0.92}}, "Si_O_Si_bridges": 41, "oxygens_on_one_Si": 14, "O_O_bonds": 0}, "structure_from_the_learned_potentials": {"cell_angstrom": [10.5, 10.5, 29.0], "elements": "O O O Si O O O Si Si Si O O O O Si O O O O O O O O O O Si Si O O O Si Si O Si O O Si O O O Si Si Si O Si O O Si O O O O O O O O Si O Si O O Si Si O Si O Si Si O Si O O O Hf O O Hf O O Hf O O O Hf O O Hf Hf Hf O O Hf Hf O O O Hf Hf O O O O O O O Hf O Hf Hf Hf O O O O O O O Hf O O Hf O O Hf O Hf O O O Hf Hf O Hf O O O O O O O O Hf Hf O O Ge Ge Y O O O Ge O O O O O Ge Ge O O O Ge O Y O O", "tags": "10011101101011011000001010011010111000100000101001110010001011000011011122122111111212222111221121222212211112121222111122112111111121211222212111111111111111111111111", "positions_angstrom": [[1.112, 4.576, 17.505], [8.244, 7.063, 5.099], [1.873, 1.411, 6.918], [6.081, 3.763, 11.589], [3.054, 3.997, 10.332], [2.472, 6.372, 10.108], [1.326, 9.439, 7.187], [7.151, 6.326, 10.811], [9.898, 2.706, 9.506], [7.905, 9.722, 8.394], [10.056, 2.276, 12.578], [9.821, 8.393, 6.377], [8.615, 6.546, 11.464], [2.214, 2.425, 12.457], [4.308, 3.884, 6.307], [0.959, 0.276, 11.505], [7.709, 1.103, 12.736], [9.495, 9.501, 8.724], [7.973, 9.884, 5.184], [5.726, 4.216, 5.584], [7.394, 2.097, 5.451], [3.8, 10.243, 7.412], [3.321, 3.136, 14.735], [7.485, 3.846, 7.5], [7.351, 5.793, 9.289], [7.238, 3.66, 5.888], [0.405, 1.994, 6.667], [0.789, 2.642, 10.324], [0.62, 5.351, 11.54], [1.698, 5.361, 7.654], [4.201, 9.63, 12.87], [2.68, 9.256, 8.035], [5.566, 3.304, 10.118], [1.657, 9.363, 11.123], [8.838, 1.789, 10.333], [7.784, 0.582, 7.513], [1.443, 4.853, 6.123], [3.001, 4.612, 5.613], [6.114, 5.378, 11.644], [8.394, 4.509, 5.109], [8.338, 4.94, 8.358], [3.43, 1.327, 7.308], [1.965, 6.646, 8.593], [0.536, 7.417, 8.65], [6.563, 9.179, 11.138], [4.382, 4.26, 7.911], [9.386, 4.223, 9.36], [0.031, 8.687, 7.78], [7.431, 8.528, 7.356], [2.293, 9.528, 9.623], [2.817, 9.082, 12.218], [5.211, 9.914, 11.613], [0.649, 3.451, 6.031], [0.347, 5.81, 5.32], [7.133, 9.9, 9.795], [4.195, 2.248, 6.22], [9.213, 5.822, 5.635], [9.158, 5.789, 7.262], [8.576, 2.146, 11.904], [9.852, 1.128, 5.787], [2.844, 5.147, 12.701], [0.9, 1.856, 11.74], [8.248, 0.815, 5.96], [3.086, 7.684, 7.974], [8.273, 8.459, 5.94], [10.147, 2.132, 8.063], [2.227, 5.156, 11.171], [4.17, 3.401, 9.293], [3.798, 1.894, 8.78], [0.051, 3.985, 16.395], [0.503, 8.232, 11.296], [6.289, 7.672, 10.677], [9.296, 1.026, 21.625], [5.372, 9.862, 22.326], [8.678, 1.683, 18.877], [4.098, 2.72, 23.524], [5.571, 6.183, 22.013], [2.172, 6.315, 20.57], [9.629, 7.902, 21.19], [1.802, 4.505, 19.539], [3.496, 7.956, 16.811], [4.786, 8.675, 13.999], [10.402, 5.535, 19.848], [2.992, 7.746, 23.27], [6.962, 0.134, 15.045], [1.204, 4.396, 21.831], [5.465, 2.65, 21.983], [7.926, 0.983, 23.162], [0.534, 6.392, 21.813], [1.401, 8.462, 15.529], [6.125, 8.602, 16.984], [7.153, 0.572, 19.588], [2.752, 4.399, 23.133], [3.552, 9.7, 23.719], [9.026, 3.861, 21.327], [8.335, 6.89, 18.452], [0.133, 2.594, 22.09], [4.322, 1.811, 18.132], [6.171, 8.131, 22.815], [7.02, 5.97, 23.511], [3.958, 4.303, 21.488], [6.486, 4.368, 21.606], [7.079, 6.569, 14.815], [8.886, 9.504, 23.124], [1.297, 8.341, 22.361], [0.293, 1.321, 18.477], [7.192, 4.292, 18.827], [2.474, 9.68, 17.265], [9.941, 8.559, 18.072], [8.147, 7.605, 22.685], [6.411, 0.835, 17.637], [9.294, 2.653, 23.643], [5.213, 6.588, 19.712], [1.621, 2.729, 23.696], [1.722, 6.154, 23.574], [1.276, 0.737, 22.155], [0.084, 10.082, 19.633], [6.65, 7.951, 18.887], [3.181, 5.874, 18.299], [7.393, 6.765, 20.931], [10.383, 9.833, 21.562], [4.025, 7.773, 21.612], [8.147, 9.404, 18.793], [8.193, 6.456, 16.326], [6.309, 0.04, 23.901], [1.857, 6.65, 16.788], [6.093, 9.355, 20.267], [0.803, 2.691, 19.929], [5.58, 1.984, 19.712], [3.335, 7.592, 19.547], [5.116, 4.834, 18.397], [0.352, 10.142, 17.188], [8.058, 4.296, 23.009], [3.526, 9.492, 18.995], [6.589, 0.922, 21.597], [1.474, 8.014, 18.409], [5.14, 3.039, 12.683], [6.819, 2.735, 23.492], [9.45, 6.029, 23.021], [3.975, 0.924, 21.648], [4.177, 6.011, 23.532], [8.451, 5.313, 19.957], [2.851, 1.119, 23.294], [3.503, 3.491, 18.894], [9.682, 9.941, 14.022], [2.387, 4.563, 14.316], [3.737, 2.232, 13.3], [5.033, 7.072, 15.368], [3.966, 0.573, 13.607], [2.312, 1.198, 17.974], [6.106, 6.104, 17.215], [5.886, 10.2, 16.346], [8.912, 8.473, 16.098], [7.646, 3.457, 11.883], [3.058, 5.819, 15.317], [8.969, 4.539, 16.347], [0.739, 4.308, 14.93], [10.237, 6.828, 12.011], [10.263, 8.501, 14.882], [5.403, 3.244, 17.135], [10.189, 7.093, 13.766], [7.545, 9.008, 12.445], [7.983, 10.169, 13.667], [10.18, 2.464, 16.836], [7.704, 2.82, 17.287], [10.347, 6.766, 16.854], [4.217, 0.264, 16.497]]}, "structure_after_r2SCAN": {"cell_angstrom": [10.5, 10.5, 29.0], "elements": "O O O Si O O O Si Si Si O O O O Si O O O O O O O O O O Si Si O O O Si Si O Si O O Si O O O Si Si Si O Si O O Si O O O O O O O O Si O Si O O Si Si O Si O Si Si O Si O O O Hf O O Hf O O Hf O O O Hf O O Hf Hf Hf O O Hf Hf O O O Hf Hf O O O O O O O Hf O Hf Hf Hf O O O O O O O Hf O O Hf O O Hf O Hf O O O Hf Hf O Hf O O O O O O O O Hf Hf O O Ge Ge Y O O O Ge O O O O O Ge Ge O O O Ge O Y O O", "tags": "10011101101011011000001010011010111000100000101001110010001011000011011122122111111212222111221121222212211112121222111122112111111121211222212111111111111111111111111", "positions_angstrom": [[0.966, 4.511, 17.109], [8.244, 7.063, 5.099], [1.873, 1.411, 6.918], [6.155, 3.752, 11.56], [3.051, 3.984, 10.253], [2.527, 6.392, 10.078], [1.326, 9.439, 7.187], [7.172, 6.342, 10.757], [9.908, 2.7, 9.503], [7.905, 9.722, 8.394], [10.119, 2.229, 12.55], [9.821, 8.393, 6.377], [8.683, 6.584, 11.274], [2.24, 2.578, 12.417], [4.308, 3.884, 6.307], [1.206, 0.278, 11.599], [7.811, 1.037, 12.718], [9.495, 9.501, 8.724], [7.973, 9.884, 5.184], [5.726, 4.216, 5.584], [7.394, 2.097, 5.451], [3.8, 10.243, 7.412], [3.346, 3.19, 14.665], [7.485, 3.846, 7.5], [7.315, 5.807, 9.233], [7.238, 3.66, 5.888], [0.405, 1.994, 6.667], [0.812, 2.589, 10.294], [0.657, 5.328, 11.439], [1.698, 5.361, 7.654], [4.291, 9.702, 12.903], [2.68, 9.256, 8.035], [5.591, 3.286, 10.11], [1.806, 9.333, 11.168], [8.862, 1.763, 10.316], [7.784, 0.582, 7.513], [1.443, 4.853, 6.123], [3.001, 4.612, 5.613], [6.191, 5.36, 11.609], [8.394, 4.509, 5.109], [8.338, 4.94, 8.358], [3.43, 1.327, 7.308], [1.965, 6.646, 8.593], [0.536, 7.417, 8.65], [6.638, 9.165, 11.157], [4.382, 4.26, 7.911], [9.374, 4.214, 9.368], [0.031, 8.687, 7.78], [7.431, 8.528, 7.356], [2.361, 9.526, 9.641], [3.001, 8.971, 12.235], [5.336, 9.949, 11.691], [0.649, 3.451, 6.031], [0.347, 5.81, 5.32], [7.15, 9.89, 9.8], [4.195, 2.248, 6.22], [9.213, 5.822, 5.635], [9.158, 5.789, 7.262], [8.634, 2.101, 11.89], [9.852, 1.128, 5.787], [2.933, 5.185, 12.565], [0.977, 1.852, 11.728], [8.248, 0.815, 5.96], [3.086, 7.684, 7.974], [8.273, 8.459, 5.94], [10.147, 2.132, 8.063], [2.26, 5.15, 11.082], [4.201, 3.389, 9.276], [3.798, 1.894, 8.78], [-0.054, 3.895, 15.976], [0.63, 8.231, 11.314], [6.278, 7.675, 10.695], [9.257, 0.917, 21.185], [5.334, 9.754, 21.886], [8.566, 1.519, 18.338], [4.06, 2.611, 23.083], [5.533, 6.074, 21.573], [2.149, 6.199, 20.178], [9.597, 7.807, 20.709], [1.768, 4.368, 19.166], [3.488, 7.779, 16.793], [4.953, 8.967, 14.202], [10.347, 5.412, 19.425], [2.953, 7.637, 22.829], [7.066, 0.156, 14.98], [1.165, 4.287, 21.39], [5.427, 2.541, 21.543], [7.887, 0.874, 22.721], [0.496, 6.284, 21.373], [1.522, 8.349, 15.271], [6.071, 8.42, 16.673], [7.058, 0.472, 19.162], [2.713, 4.29, 22.692], [3.514, 9.592, 23.278], [8.978, 3.744, 20.89], [8.285, 6.748, 18.015], [0.095, 2.485, 21.65], [4.214, 1.59, 17.799], [6.132, 8.023, 22.374], [6.982, 5.862, 23.07], [3.919, 4.194, 21.047], [6.448, 4.26, 21.166], [6.939, 6.541, 14.413], [8.847, 9.396, 22.683], [1.259, 8.232, 21.92], [0.186, 1.221, 18.018], [7.188, 4.113, 18.347], [2.36, 9.562, 16.956], [9.826, 8.442, 17.82], [8.108, 7.496, 22.244], [6.171, 0.579, 17.34], [9.256, 2.544, 23.202], [5.181, 6.432, 19.286], [1.582, 2.62, 23.255], [1.684, 6.046, 23.134], [1.237, 0.628, 21.714], [0.03, 10.002, 19.202], [6.611, 7.819, 18.565], [3.099, 5.638, 17.967], [7.372, 6.647, 20.48], [10.344, 9.724, 21.121], [3.987, 7.664, 21.171], [8.092, 9.266, 18.549], [8.091, 6.36, 15.894], [6.271, -0.069, 23.46], [1.784, 6.514, 16.54], [5.962, 9.25, 19.842], [0.696, 2.56, 19.487], [5.547, 2.001, 19.336], [3.291, 7.485, 19.111], [5.073, 4.575, 18.042], [0.222, 9.951, 16.792], [8.019, 4.188, 22.568], [3.295, 9.457, 18.747], [6.55, 0.813, 21.156], [1.326, 7.828, 18.118], [5.226, 3.046, 12.68], [6.781, 2.627, 23.051], [9.412, 5.92, 22.58], [3.937, 0.815, 21.207], [4.138, 5.902, 23.092], [8.402, 5.154, 19.494], [2.812, 1.011, 22.854], [3.398, 3.284, 18.495], [9.828, 9.83, 13.92], [2.351, 4.526, 14.097], [3.773, 2.303, 13.236], [4.963, 6.931, 15.168], [3.873, 0.637, 13.49], [2.171, 1.078, 17.534], [6.016, 5.823, 16.766], [5.707, 9.958, 15.889], [8.741, 8.405, 15.815], [7.702, 3.414, 11.887], [2.994, 5.814, 15.066], [8.876, 4.438, 15.896], [0.68, 4.238, 14.541], [10.28, 6.813, 11.908], [10.291, 8.338, 14.825], [5.314, 3.012, 16.757], [10.127, 6.982, 13.639], [7.647, 8.961, 12.419], [8.129, 10.101, 13.655], [10.114, 2.355, 16.362], [7.574, 2.606, 16.747], [10.29, 6.758, 16.273], [4.066, 0.09, 16.179]]}, "run_times": ["melt and quench of 2 cells with the learned potential PET-MAD, 64 runs (167 atoms): 2,322 to 6,673 s each on 4 vCPUs (AMD EPYC, Intel Xeon).", "r²SCAN relaxation, 127 runs (167 atoms): 107 to 737 s each on 16 vCPUs (AMD EPYC, Intel Xeon).", "HSE06 single point, 4 runs (167 atoms): 471 to 529 s each on 16 vCPUs (AMD EPYC)."]}